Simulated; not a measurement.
{"formula": "V3CSb", "space_group": "Cmcm", "property": "Bader charges", "method": {"name": "r²SCAN, with Bader's analysis of the density", "program": "our DFT code", "known_error": "In our tests on over 100 crystals, our DFT code's and VASP's mean charges of an element differed by 0.01 e in the median, and by about 0.3 e at most, in perchlorates, where our DFT code's match a calculation with all the electrons."}, "notes": ["Sites are numbered by element in the order of the structure's list, and are given only where an element's atoms differ by 0.05 e or more.", "A Bader charge is not an oxidation state: in a salt it's usually smaller, and in an alloy it also counts how the atoms share the space.", "Our own script averages the atoms' charges, and gives any maximum of the density on a bond between two like atoms of a non-metal or metalloid to those atoms.", "Electrons between the atoms, as in an electride, count as an atom's unless the density has a maximum there.", "The values leave out spin–orbit coupling."], "caution": "The crystal's structure or ground state is in some doubt; see the notes after the results.", "structure": {"cell": {"a": 3.121, "b": 11.067, "c": 7.948}, "sites": [["V", "4c", 0, 0.0292, 0.25], ["V", "8f", 0, 0.3866, 0.0493], ["C", "4a", 0, 0, 0], ["Sb", "4c", 0, 0.7387, 0.25]], "relaxed_in": "r²SCAN", "starting_structure": "a calculated one from the Alexandria database"}, "values": {"mean_charges_e": {"V": 1.01, "C": -1.92, "Sb": -1.1}, "charges_of_unlike_sites_e": {"V1": 0.97, "V2": 1.03}, "mean_basin_volumes_Å3": {"V": 10.7, "C": 11.5, "Sb": 25.0}}, "ground_state": {"method": "r²SCAN", "program": "our DFT code", "energy_above_hull_meV_per_atom": 92, "magnetic_order": "antiferromagnetic"}, "notes_on_the_results": {"notes": ["The remaining notes are on the crystal's structure and ground state.", "Only some starts reach its moments, and DFT often gives such a metal moments that the real one lacks, so this one's may not be real."]}, "run_times": {"this_property": ["Our DFT code, r²SCAN single point with Bader charges (20 atoms, 400 k-points, spin-polarised): 2.5 min on 16 vCPUs (AMD EPYC)."]}}